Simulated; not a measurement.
{"material": "amorphous Hf₅₁Zr₂₄Si₁₄Ta₁₁ oxide", "family": "amorphous high-κ oxides", "design": {"base": "Hf", "second": "Zr", "second_percent": 24, "third": "Si", "third_percent": 14, "fourth": "Ta", "fourth_percent": 11, "nitrogen": 0}, "nominal_atomic_percent": {"Hf": 16.69, "O": 67.27, "Si": 4.58, "Ta": 3.6, "Zr": 7.86}, "method": "One cell of this glass, which learned potentials quenched from the melt and DFT then relaxed. One cell's values scatter about the glass's. Springs kept the hot anions from pairing. So fast a quench leaves more disorder than a real glass has, and the composition may really crystallise or unmix. VASP then calculated the cells in r²SCAN+rVV10 at one k-point, without spin. A cell counts as relaxed if no force is over 0.15 eV/Å. A learned potential proposes how the ions follow a strain or a field, and directions in which it slides are pinned. That can leave one cell's modulus a fifth too high. The moduli are Voigt's averages, an upper bound. Neighbours are counted within 1.32 times the cation's usual distance to its three nearest anions, and their means are over the cations. The mean bond length averages each kind of bond's median. The formation energy is from the elements' crystals and molecules, whose runs had their own cutoff and k-meshes, with no correction. The electrons' responses are plain r²SCAN's. The spectrum is of independent electrons on a finer mesh, with the empty bands raised by HSE06's shift. Tauc's line is fitted where α is 30,000 to 200,000 per cm, and no gap is given where it ends well below the cells' lowest transitions. The index is at 633 nm, from ε∞ in a finite field, with that spectrum's dispersion.", "check_against_measurements": {"summary": "Against measurements on dense films and bulk glasses of oxides and oxynitrides, this method's mean error, and its root-mean-square error in a change, were: density 1% low and 5% (45 cases); Young's modulus 18% low and 21% (29 cases); index 1% high and 3% (34 cases); dielectric constant κ 3% low and 37% (76 cases); Tauc gap 13% low and 23% (31 cases, and 1 with no value). Over amorphous materials of all sorts, they were 1% high and 2% for 50 bond lengths, and 1% high and 13% for 53 coordination numbers. No formation energy or thermal conductivity was compared.", "properties": {"density": {"bar": "met", "least_change_taken_as_resolved": "12%"}, "Young's modulus": {"bar": "missed, with an error in a change of 21% (23% among films), against a bar of 11% and 64% for predicting no change", "least_change_taken_as_resolved": "26%"}, "refractive index": {"bar": "missed, with an error in a change of 4.1% among films, against a bar of 3.5% and 19% for predicting no change", "least_change_taken_as_resolved": "7%"}, "dielectric constant κ": {"bar": "missed, with an error in a change of 37% (45% among films), against a bar of 15% and 90% for predicting no change", "least_change_taken_as_resolved": "57%"}, "Tauc gap": {"bar": "missed, with an error in a change of 23%, against a bar of 9% and 39% for predicting no change", "least_change_taken_as_resolved": "26%"}, "mean bond length": {"bar": "missed, with an error in a change of 2.7% among films, against a bar of 2% and 22% for predicting no change", "least_change_taken_as_resolved": "4%"}, "mean coordination number": {"bar": "missed, with an error in a change of 13% (15% among films), against a bar of 10% and 69% for predicting no change", "least_change_taken_as_resolved": "17%"}}}, "atoms_in_the_cell": {"Hf": 17, "O": 68, "Si": 4, "Ta": 4, "Zr": 8}, "density_g_per_cm3": 7.646, "youngs_modulus_gpa": 160.846, "mean_coordination": 6.303, "mean_bond_length_angstrom": 2.064, "formation_energy_ev_per_atom": -3.55, "bulk_modulus_gpa": 123.234, "shear_modulus_gpa": 62.71, "failures": [], "structure_from_the_learned_potential": {"cubic_cell_side_angstrom": 10.752, "positions_angstrom": {"Hf": [[2.404, 5.546, 5.82], [3.011, 7.195, 2.377], [4.64, 0.057, 0.799], [5.426, 6.478, 4.648], [7.177, 3.256, 4.546], [8.046, 9.629, 2.194], [3.908, 8.76, 6.601], [6.04, 3.686, 0.628], [5.824, 7.545, 0.926], [8.393, 3.755, 8.547], [0.696, 4.285, 3.336], [1.877, 2.28, 5.825], [6.787, 6.722, 8.048], [4.618, 4.378, 7.974], [3.862, 2.44, 2.885], [0.995, 1.583, 1.123], [7.978, 5.859, 2.559]], "O": [[6.364, 10.658, 9.238], [9.388, 5.598, 1.118], [2.674, 3.821, 7.161], [10.274, 7.274, 10.007], [5.732, 7.711, 6.253], [5.109, 7.23, 2.768], [6.526, 5.614, 1.057], [0.77, 0.253, 10.333], [4.824, 6.351, 8.593], [8.684, 9.618, 9.987], [7.606, 8.777, 7.696], [0.41, 0.865, 5.95], [10.118, 9.249, 1.357], [8.479, 0.793, 1.71], [9.384, 4.951, 3.777], [6.472, 4.96, 3.888], [5.249, 1.935, 1.191], [2.869, 1.251, 4.456], [7.595, 3.322, 2.325], [9.144, 10.339, 6.108], [8.721, 1.956, 4.059], [1.774, 5.639, 1.935], [1.978, 3.133, 2.13], [7.493, 3.183, 10.158], [0.56, 5.243, 7.05], [1.447, 8.425, 2.523], [1.93, 1.538, 7.964], [6.999, 1.42, 5.838], [2.719, 7.146, 7.121], [0.665, 0.161, 2.641], [2.837, 0.928, 1.659], [8.175, 6.485, 6.56], [5.059, 2.362, 7.87], [2.169, 5.372, 9.458], [4.329, 4.185, 1.939], [3.804, 6.71, 0.441], [2.184, 9.92, 6.878], [3.339, 6.76, 4.384], [9.445, 9.036, 3.646], [3.786, 9.079, 8.592], [1.614, 2.984, 10.426], [10.217, 2.797, 7.773], [4.551, 5.179, 6.034], [8.458, 3.784, 6.127], [3.549, 0.459, 9.906], [3.673, 9.126, 1.636], [7.503, 7.174, 4.166], [6.27, 9.626, 1.093], [0.131, 9.718, 8.278], [8.041, 1.75, 7.978], [4.688, 0.356, 2.914], [0.812, 5.908, 4.57], [7.759, 7.702, 1.632], [10.132, 7.922, 6.01], [10.259, 2.769, 2.027], [1.053, 9.488, 4.546], [1.723, 8.694, 9.97], [6.485, 8.029, 9.732], [4.007, 9.472, 4.696], [5.249, 10.493, 6.682], [7.082, 9.868, 4.053], [0.192, 3.171, 5.08], [10.132, 4.549, 9.575], [5.392, 2.391, 4.257], [6.608, 4.613, 7.83], [8.149, 5.89, 9.366], [2.526, 3.863, 4.477], [4.521, 4.026, 10.045]], "Si": [[0.147, 9.352, 2.965], [8.791, 2.185, 2.424], [9.499, 5.878, 10.307], [7.318, 9.336, 9.2]], "Ta": [[2.184, 10.585, 8.824], [10.555, 9.138, 10.215], [0.23, 9.653, 6.301], [6.279, 1.06, 7.683]], "Zr": [[5.58, 0.239, 4.675], [1.064, 3.709, 8.584], [2.821, 4.487, 0.544], [3.021, 7.23, 9.261], [9.346, 1.761, 6.158], [9.836, 5.557, 5.759], [2.719, 10.222, 3.262], [8.165, 8.47, 5.567]]}}, "structure_relaxed_by_dft": {"cubic_cell_side_angstrom": 10.73, "positions_angstrom": {"Hf": [[2.387, 5.537, 5.804], [3.009, 7.166, 2.38], [4.646, 0.065, 0.79], [5.416, 6.463, 4.642], [7.164, 3.258, 4.545], [8.043, 9.607, 2.18], [3.903, 8.741, 6.58], [6.034, 3.69, 0.631], [5.799, 7.549, 0.934], [8.381, 3.748, 8.516], [0.681, 4.276, 3.319], [1.876, 2.273, 5.807], [6.76, 6.71, 8.029], [4.601, 4.364, 7.963], [3.859, 2.431, 2.874], [0.988, 1.58, 1.131], [7.953, 5.85, 2.548]], "O": [[6.342, 10.649, 9.253], [9.382, 5.588, 1.124], [2.672, 3.807, 7.14], [10.297, 7.246, 9.988], [5.717, 7.702, 6.248], [5.096, 7.193, 2.766], [6.512, 5.616, 1.043], [0.769, 0.246, 10.322], [4.802, 6.34, 8.572], [8.662, 9.585, 9.994], [7.582, 8.786, 7.683], [0.417, 0.856, 5.931], [10.106, 9.219, 1.37], [8.474, 0.796, 1.677], [9.343, 4.924, 3.774], [6.455, 4.948, 3.869], [5.232, 1.939, 1.188], [2.876, 1.241, 4.443], [7.566, 3.322, 2.309], [9.12, 10.314, 6.086], [8.688, 1.947, 4.04], [1.768, 5.618, 1.939], [1.977, 3.11, 2.138], [7.473, 3.177, 10.129], [0.552, 5.225, 7.028], [1.464, 8.417, 2.514], [1.909, 1.543, 7.952], [6.984, 1.425, 5.831], [2.703, 7.134, 7.107], [0.652, 0.172, 2.648], [2.83, 0.91, 1.642], [8.134, 6.485, 6.536], [5.04, 2.357, 7.854], [2.171, 5.347, 9.423], [4.32, 4.185, 1.942], [3.793, 6.681, 0.441], [2.179, 9.901, 6.871], [3.328, 6.762, 4.395], [9.422, 8.998, 3.649], [3.781, 9.064, 8.574], [1.604, 2.968, 10.413], [10.2, 2.773, 7.748], [4.543, 5.175, 6.028], [8.438, 3.781, 6.129], [3.55, 0.483, 9.88], [3.705, 9.083, 1.613], [7.478, 7.158, 4.149], [6.272, 9.615, 1.094], [0.123, 9.696, 8.265], [8.039, 1.734, 7.968], [4.688, 0.35, 2.894], [0.797, 5.903, 4.551], [7.738, 7.686, 1.624], [10.108, 7.898, 5.997], [10.233, 2.781, 2.022], [1.055, 9.46, 4.538], [1.737, 8.697, 9.951], [6.454, 8.012, 9.713], [4.001, 9.45, 4.679], [5.238, 10.471, 6.673], [7.068, 9.852, 4.03], [0.189, 3.147, 5.053], [10.11, 4.522, 9.558], [5.378, 2.387, 4.249], [6.59, 4.611, 7.821], [8.147, 5.894, 9.336], [2.511, 3.863, 4.47], [4.515, 4.02, 10.028]], "Si": [[0.153, 9.329, 2.983], [8.766, 2.186, 2.409], [9.492, 5.864, 10.284], [7.293, 9.322, 9.195]], "Ta": [[2.191, 10.556, 8.808], [10.54, 9.124, 10.203], [0.226, 9.631, 6.296], [6.272, 1.059, 7.674]], "Zr": [[5.572, 0.246, 4.663], [1.064, 3.674, 8.567], [2.816, 4.473, 0.542], [3.008, 7.209, 9.241], [9.332, 1.754, 6.134], [9.81, 5.57, 5.741], [2.722, 10.199, 3.238], [8.138, 8.46, 5.549]]}}, "run_times": ["melt and quench on the learned potential PET-MAD-S 1.6 (with VASP's single points, to correct its pressure), 6 runs (97 to 104 atoms): 3,361 to 8,928 s each on 4 vCPUs (AMD EPYC, Intel Xeon).", "r²SCAN+rVV10 relaxation in VASP, 6 runs (97 to 104 atoms): 332 to 951 s each on 16 vCPUs (AMD EPYC, Intel Xeon).", "r²SCAN response to a field in VASP, 4 runs (97 to 104 atoms): 1,035 to 2,074 s each on 16 vCPUs (AMD EPYC, Intel Xeon).", "r²SCAN+rVV10 force constants in VASP, 4 runs (97 to 104 atoms): 663 to 933 s each on 16 vCPUs (AMD EPYC).", "r²SCAN+rVV10 elastic constants in VASP, 6 runs (97 to 104 atoms): 922 to 1,506 s each on 16 vCPUs (AMD EPYC, Intel Xeon).", "HSE06 levels in VASP, 4 runs (97 to 104 atoms): 197 to 296 s each on 16 vCPUs (AMD EPYC).", "r²SCAN optical spectrum in VASP, 4 runs (97 to 104 atoms): 537 to 1,154 s each on 16 vCPUs (AMD EPYC)."]}